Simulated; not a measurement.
{"formula": "(NH4)6Sb4(SO4)3F12", "space_group": "P3", "property": "relaxed structure and ground state", "method": {"name": "PBE+D3", "program": "dft", "in_general": "The crystal is relaxed with density functional theory in a plane-wave PAW code, using PBE+D3, with spin. That is PBE, a GGA functional, with the D3(BJ) correction for dispersion forces. DFT starts from a learned potential's guess (PET-MAD or PET-OMat) where that lies near the starting structure, and from the starting structure too where the guess goes far. A few collinear magnetic orders are tried wherever a moment survives, and the relaxation keeps the starting symmetry unless such an order lowers it. All this is at 0 K, for perfectly ordered crystals, without zero-point energy, spin–orbit coupling or a Hubbard U."}, "values": {"volume_Å3_per_atom": 10.5, "density_g_per_cm3": 2.88, "formation_energy_eV_per_atom": -1.272, "band_gap_eV": 4.14, "least_direct_gap_eV": 4.14, "magnetic_order": "none"}, "structure": {"cell": {"a": 17.162, "c": 7.536}, "sites": [["N", "3d", 0.0287, 0.2788, 0], ["N", "3d", 0.06, 0.4832, 0.6778], ["N", "3d", 0.1216, 0.7392, 0.4563], ["N", "3d", 0.265, 0.2313, 0.789], ["N", "3d", 0.3898, 0.1148, 0.3562], ["N", "3d", 0.4523, 0.3906, 0.1499], ["H", "3d", 0.0049, 0.5629, 0.1602], ["H", "3d", 0.0402, 0.2551, 0.1173], ["H", "3d", 0.0258, 0.7933, 0.7606], ["H", "3d", 0.0576, 0.2627, 0.8952], ["H", "3d", 0.0572, 0.4804, 0.5393], ["H", "3d", 0.0771, 0.6724, 0.481], ["H", "3d", 0.07, 0.5439, 0.726], ["H", "3d", 0.0581, 0.3484, 0.0097], ["H", "3d", 0.1118, 0.4734, 0.7185], ["H", "3d", 0.0847, 0.7724, 0.4484], ["H", "3d", 0.1534, 0.7469, 0.3363], ["H", "3d", 0.1683, 0.7661, 0.558], ["H", "3d", 0.2576, 0.1709, 0.7453], ["H", "3d", 0.2755, 0.2373, 0.9257], ["H", "3d", 0.2891, 0.0394, 0.9783], ["H", "3d", 0.3192, 0.2829, 0.7218], ["H", "3d", 0.3325, 0.1139, 0.31], ["H", "3d", 0.3913, 0.0579, 0.3151], ["H", "3d", 0.3934, 0.3298, 0.1696], ["H", "3d", 0.3899, 0.1165, 0.4931], ["H", "3d", 0.4467, 0.1708, 0.3103], ["H", "3d", 0.4312, 0.0002, 0.7244], ["H", "3d", 0.4995, 0.4002, 0.2462], ["H", "3d", 0.4783, 0.393, 0.025], ["Sb", "1a", 0, 0, -0.0104], ["Sb", "1b", "1/3", "2/3", 0.4749], ["Sb", "1c", "2/3", "1/3", 0.3794], ["Sb", "3d", 0.0187, 0.1553, 0.5157], ["Sb", "3d", 0.2149, 0.7183, 0.9493], ["Sb", "3d", 0.5008, 0.1961, 0.8779], ["S", "3d", 0.1278, 0.5118, 0.2144], ["S", "3d", 0.1959, 0.17, 0.2463], ["S", "3d", 0.4964, 0.3582, 0.6042], ["O", "3d", 0.0111, 0.8172, 0.4328], ["O", "3d", 0.0351, 0.8854, 0.1398], ["O", "3d", 0.048, 0.4476, 0.3183], ["O", "3d", 0.1254, 0.4749, 0.0317], ["O", "3d", 0.1267, 0.5989, 0.1971], ["O", "3d", 0.2073, 0.0884, 0.2569], ["O", "3d", 0.2131, 0.5284, 0.3024], ["O", "3d", 0.2775, 0.2457, 0.1666], ["O", "3d", 0.4127, 0.3602, 0.5659], ["O", "3d", 0.4775, 0.2625, 0.6061], ["O", "3d", 0.5318, 0.3985, 0.7851], ["O", "3d", 0.566, 0.4092, 0.465], ["F", "3d", 0.0615, 0.2676, 0.3801], ["F", "3d", 0.0932, 0.6461, 0.8402], ["F", "3d", 0.1049, 0.0385, 0.8226], ["F", "3d", 0.1033, 0.2354, 0.7098], ["F", "3d", 0.1605, 0.7752, 0.087], ["F", "3d", 0.1936, 0.4313, 0.7507], ["F", "3d", 0.2314, 0.6441, 0.6408], ["F", "3d", 0.2515, 0.0713, 0.6277], ["F", "3d", 0.3886, 0.1879, 0.9727], ["F", "3d", 0.419, 0.0947, 0.721], ["F", "3d", 0.4734, 0.097, 0.0477], ["F", "3d", 0.5603, 0.2745, 0.2159]], "relaxed_in": "PBE+D3", "starting_structure": "one from the Crystallography Open Database (Waskowska and Lis, Acta Crystallographica C (39,1983-), 1988), to which we added H by geometry, and in which we moved one misplaced Sb site", "before_relaxation": {"space_group": "P3", "cell": {"a": 17.07, "c": 7.515}, "sites": [["N", "3d", 0.0291, 0.2685, 0], ["N", "3d", 0.0606, 0.4868, 0.6887], ["N", "3d", 0.131, 0.7407, 0.4645], ["N", "3d", 0.2683, 0.2304, 0.7914], ["N", "3d", 0.3896, 0.12, 0.3543], ["N", "3d", 0.4556, 0.3905, 0.1487], ["H", "3d", 0.0015, 0.5717, 0.1552], ["H", "3d", 0.0134, 0.2389, 0.1181], ["H", "3d", 0.0231, 0.7862, 0.7935], ["H", "3d", 0.0321, 0.2271, 0.9116], ["H", "3d", 0.0649, 0.4764, 0.5604], ["H", "3d", 0.0701, 0.6901, 0.4951], ["H", "3d", 0.0831, 0.5519, 0.7094], ["H", "3d", 0.0885, 0.3248, 0.0068], ["H", "3d", 0.0976, 0.4678, 0.7576], ["H", "3d", 0.1286, 0.7973, 0.4541], ["H", "3d", 0.1507, 0.7278, 0.3498], ["H", "3d", 0.1744, 0.7477, 0.559], ["H", "3d", 0.2539, 0.1733, 0.7308], ["H", "3d", 0.288, 0.2295, 0.9149], ["H", "3d", 0.3011, 0.0178, 0.9634], ["H", "3d", 0.3174, 0.2821, 0.7264], ["H", "3d", 0.3272, 0.1076, 0.3327], ["H", "3d", 0.391, 0.0629, 0.3463], ["H", "3d", 0.4074, 0.3271, 0.1287], ["H", "3d", 0.4094, 0.1465, 0.4744], ["H", "3d", 0.4307, 0.1632, 0.2639], ["H", "3d", 0.4545, 0.0033, 0.7273], ["H", "3d", 0.4872, 0.3947, 0.2617], ["H", "3d", 0.4993, 0.4105, 0.0491], ["Sb", "1a", 0, 0, 0.0077], ["Sb", "1b", "1/3", "2/3", 0.4666], ["Sb", "1c", "2/3", "1/3", 0.3711], ["Sb", "3d", 0.0239, 0.1556, 0.514], ["Sb", "3d", 0.2175, 0.7233, 0.9621], ["Sb", "3d", 0.5045, 0.199, 0.8701], ["S", "3d", 0.1272, 0.5138, 0.2346], ["S", "3d", 0.1971, 0.1687, 0.2434], ["S", "3d", 0.4978, 0.3628, 0.6027], ["O", "3d", 0.0105, 0.8224, 0.4264], ["O", "3d", 0.0339, 0.8732, 0.1232], ["O", "3d", 0.0396, 0.4502, 0.3115], ["O", "3d", 0.1317, 0.4834, 0.0532], ["O", "3d", 0.1349, 0.6034, 0.2238], ["O", "3d", 0.1972, 0.0808, 0.2483], ["O", "3d", 0.2011, 0.5183, 0.3431], ["O", "3d", 0.2824, 0.2392, 0.1832], ["O", "3d", 0.4187, 0.3699, 0.5562], ["O", "3d", 0.4739, 0.2661, 0.6073], ["O", "3d", 0.5281, 0.4014, 0.783], ["O", "3d", 0.5714, 0.4124, 0.4723], ["F", "3d", 0.063, 0.2652, 0.3803], ["F", "3d", 0.0971, 0.6531, 0.8515], ["F", "3d", 0.1016, 0.0297, 0.8492], ["F", "3d", 0.1081, 0.2343, 0.6973], ["F", "3d", 0.163, 0.7776, 0.0988], ["F", "3d", 0.189, 0.4282, 0.776], ["F", "3d", 0.2374, 0.6546, 0.6256], ["F", "3d", 0.2452, 0.0628, 0.6238], ["F", "3d", 0.4, 0.2003, 0.9679], ["F", "3d", 0.4201, 0.0981, 0.7242], ["F", "3d", 0.4756, 0.1054, 0.0465], ["F", "3d", 0.5625, 0.282, 0.2136]]}}, "notes_on_the_results": {"notes": ["Relaxed (NH₄)₆Sb₄(SO₄)₃F₁₂: space group P3, 183 atoms in the primitive cell, 10.50 Å³ per atom, 2.88 g/cm³", "Neighbours: N1, N2, N3, N4, N5 and N6 have 4 H at 1.03 to 1.04 Å. H1, H8, H10, H14, H16, H18, H19 and H23 have 1 N at 1.04 Å, and face 1 O at 1.78 to 1.97 Å (N–H···O 161 to 174°). H2, H15 and H21 have 1 N at 1.03 Å, and face 1 F at 2.00 to 2.25 Å (N–H···F 150 to 176°). H3, H4, H7, H9, H11, H12, H13 and H20 have 1 N at 1.03 to 1.04 Å, and face 1 F at 1.78 to 1.93 Å (N–H···F 148 to 180°). H5 has 1 N at 1.04 Å, and faces 1 O at 1.74 Å (N–H···O 165°). H6, H17 and H24 have 1 N at 1.03 Å, and face 1 O at 2.01 to 2.06 Å (N–H···O 142 to 179°). H22 has 1 N at 1.03 Å, and faces 1 F at 1.74 Å (N–H···F 156°). Sb1, Sb2 and Sb3 have 3 F at 2.01 to 2.02 Å and 3 O at 2.59 to 2.71 Å [SbF₃ trigonal pyramid]. Sb4 and Sb5 have 4 F (3 at 1.95 to 2.04 and 1 at 2.67 to 2.73 Å) and 2 O at 2.53 to 2.63 Å [more O from 3.07 Å]. Sb6 has 4 F (3 at 1.99 and 1 at 2.82 Å) and 2 O at 2.47 and 2.55 Å. S1, S2 and S3 have 4 O at 1.48 to 1.51 Å. O1, O2, O4, O5, O6, O7, O10, O11 and O12 have 1 S at 1.49 to 1.51 Å and 1 Sb at 2.47 to 2.71 Å (S–O–Sb 110 to 131°). O3, O8 and O9 have 1 S at 1.48 Å. F1, F9 and F11 have 1 Sb at 1.97 to 1.99 Å. F2, F4, F5, F6, F8 and F10 have 1 H at 1.74 to 1.93 Å on another atom and 1 Sb at 1.95 to 2.04 Å. F3 and F7 have 2 Sb (1 at 2.02 and 1 at 2.67 to 2.73 Å) (136 to 137° apart). F12 has 1 H at 2.00 Å on another atom and 2 Sb at 2.01 and 2.82 Å (Sb–F–Sb 145°).", "The strongest bonds, judged by their lengths, form separate Sb₄S₃O₁₂F₁₂, Sb₃S₃O₁₂F₉, NH₄ and SbF₃ groups, and the shortest contact between those is H–F at 1.74 Å. Between atoms other than H it is Sb–F at 2.67 Å.", "DFT ends in this structure from the starting structure. From a learned potential's guess it ends with 78 of the 183 atoms over 0.15 Å from their places here, by up to 1.11 Å for H. That is 84 meV higher for all 183 atoms together.", "Formation energy: −1.272 eV per atom, from N₂ molecules, H₂ molecules, rhombohedral Sb (space group R-3m), orthorhombic S₈ (space group Fddd), O₂ molecules and F₂ molecules.", "Magnetism: no moments survive from a start with parallel spins.", "Band gap (PBE+D3): 4.14 eV, direct, at Γ."]}, "run_times": {"this_calculation": ["The learned potential PET-MAD, first guess at the structure, which DFT may not use (183 atoms): 2.9 min on 4 vCPUs (Intel Xeon).", "PBE+D3 single point, 2 runs (183 atoms, 9 k-points, spin-polarised): 44 to 75 s each on 16 vCPUs.", "PBE+D3 relaxation, 5 runs (183 atoms): from 58 s (24 k-points, 2 steps) to 2.1 min (9 k-points, 8 steps) on 16 vCPUs, summing to 6.9 min.", "PBE+D3 single point with band energies, 2 runs (183 atoms, 9 k-points): 2.0 min (bands at 26 k-points) and 2.4 min (bands at 20 k-points) on 16 vCPUs.", "s-dftd3, D3 dispersion energies at several volumes (183 atoms): 2 s on 4 vCPUs (Intel Xeon).", "Together these used 3.7 vCPU-hours."]}}